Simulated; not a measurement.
{"formula": "Cs3In2I7", "space_group": "I4/mmm", "property": "electric field gradients and quadrupole couplings", "method": {"name": "r²SCAN+rVV10", "program": "dft", "known_error": "In our tests on 74 crystals, 83 quadrupole couplings of various elements lay typically 10% from the measured ones, and within 25% four times in five, though small ones can be far off."}, "notes": ["The gradients are for atoms at rest. Vzz is the tensor's principal value of largest size. A coupling is the size of eQVzz/h, for the isotope's tabulated quadrupole moment Q (Stone, IAEA, INDC(NDS)-0833, 2021). A site's number counts its element's sites in the structure's order.", "Spin–orbit coupling is left out, which can move the gradients at and beside In and I. In our tests it moved some heavy elements' by next to nothing, and Bi's in Bi₂Se₃ by over half."], "caution": "Some of these results are doubtful; see the notes after them.", "values": {"sites": {"Cs1": {"Vzz_1e21_V_per_m2": 1.29, "asymmetry": 0.0, "isotope": "133Cs", "quadrupole_coupling_size_MHz": 0.107, "highest_NQR_line_MHz": 0.023}, "Cs2": {"Vzz_1e21_V_per_m2": -1.84, "asymmetry": 0.0, "isotope": "133Cs", "quadrupole_coupling_size_MHz": 0.152, "highest_NQR_line_MHz": 0.033}, "In": {"Vzz_1e21_V_per_m2": 1.63, "asymmetry": 0.0, "isotope": "115In", "quadrupole_coupling_size_MHz": 30.4, "highest_NQR_line_MHz": 5.06}, "I1": {"Vzz_1e21_V_per_m2": 32.9, "asymmetry": 0.0, "Vzz_axis": "along c (towards a neighbouring In)", "isotope": "127I", "quadrupole_coupling_size_MHz": 548, "highest_NQR_line_MHz": 164}, "I2": {"Vzz_1e21_V_per_m2": 23.0, "asymmetry": 0.0, "Vzz_axis": "along c (towards a neighbouring In)", "isotope": "127I", "quadrupole_coupling_size_MHz": 382, "highest_NQR_line_MHz": 115}, "I3": {"Vzz_1e21_V_per_m2": 48.0, "asymmetry": 0.03, "Vzz_axis": "at right angles to c (towards a neighbouring In)", "isotope": "127I", "quadrupole_coupling_size_MHz": 799, "highest_NQR_line_MHz": 240}}}, "structure": {"cell": {"a": 5.971, "c": 31.324}, "sites": [["Cs", "2a", 0, 0, 0], ["Cs", "4e", 0, 0, 0.1804], ["In", "4e", 0, 0, 0.3991], ["I", "2b", 0, 0, 0.5], ["I", "4e", 0, 0, 0.3014], ["I", "8g", 0, 0.5, 0.0961]], "relaxed_in": "r²SCAN+rVV10", "starting_structure": "a calculated one from the Alexandria database"}, "ground_state": {"method": "r²SCAN+rVV10", "program": "dft", "energy_above_hull_meV_per_atom": 25, "magnetic_order": "none"}, "notes_on_the_results": {"notes": ["By Löwdin's projections, I1's p orbital along the axis of Vzz holds 1.60 electrons, and the two across it 1.87 each on average; I2's p orbital along the axis of Vzz holds 1.65 electrons, and the two across it 1.86 each on average; I3's p orbital along the axis of Vzz holds 1.50 electrons, and the two across it 1.86 each on average. These counts move charge from anions to cations, so they compare only between sites with like neighbours, and to about 0.03 electron. In our tests such counts followed large changes of a gradient, but not always those of about 10%.", "At Cs1, Cs2 and In, a coarser mesh of k-points may change the gradient by up to a quarter, or by 0.04 × 10²¹ V/m² where it is small.", "The remaining notes are on the crystal's structure and ground state.", "In our runs, under 1% of the halogen-rich crystals that began from a measured structure were metals without moments. So the real crystal may distort, split its valences or take moments, and have a gap, though HSE06 seldom opened one in such a metal's own structure."]}, "run_times": {"this_property": ["r²SCAN+rVV10 single point with electric field gradients, 2 runs (12 atoms): 19 s (243 k-points) and 35 s (324 k-points) on 16 vCPUs (Intel Xeon).", "r²SCAN+rVV10 single point (12 atoms, 243 k-points): 24 s on 16 vCPUs (Intel Xeon).", "Together these used 21 vCPU-minutes."]}}